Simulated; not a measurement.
{"formula": "In12Sn3Sb", "space_group": "P4/mmm", "property": "Bader charges", "method": {"name": "r²SCAN, with Bader's analysis of the density", "program": "our DFT code", "known_error": "In our tests on over 100 crystals, our DFT code's and VASP's mean charges of an element differed by 0.01 e in the median, and by about 0.3 e at most, in perchlorates, where our DFT code's match a calculation with all the electrons."}, "notes": ["Sites are numbered by element in the order of the structure's list, and are given only where an element's atoms differ by 0.05 e or more.", "A Bader charge is not an oxidation state: in a salt it's usually smaller, and in an alloy it also counts how the atoms share the space.", "Our own script averages the atoms' charges, and gives any maximum of the density on a bond between two like atoms of a non-metal or metalloid to those atoms.", "Electrons between the atoms, as in an electride, count as an atom's unless the density has a maximum there.", "The values leave out spin–orbit coupling.", "The remaining notes are on the crystal's structure and ground state.", "r²SCAN puts grey tin, the reference for Sn, about 0.1 eV per atom too far below white tin, the metal (against the real difference in Mehl et al., arXiv:2010.07168). So a metal's formation energy can be about 0.1 eV too high for each Sn atom, as our fit to measured intermetallics also finds, with a wide scatter. That changes its energy above the hull only where elemental Sn is a competing phase."], "caution": "The crystal's structure or ground state is in some doubt; see the notes after the results.", "structure": {"cell": {"a": 4.437, "c": 21.874}, "sites": [["In", "1a", 0, 0, 0], ["In", "1b", 0, 0, 0.5], ["In", "2g", 0, 0, 0.2382], ["In", "4i", 0, 0.5, 0.1227], ["In", "4i", 0, 0.5, 0.3723], ["Sn", "1c", 0.5, 0.5, 0], ["Sn", "2h", 0.5, 0.5, 0.2567], ["Sb", "1d", 0.5, 0.5, 0.5]], "relaxed_in": "r²SCAN", "starting_structure": "a calculated one from the Alexandria database"}, "values": {"mean_charges_e": {"In": 0.08, "Sn": -0.17, "Sb": -0.48}, "charges_of_unlike_sites_e": {"In1": 0.07, "In2": 0.27, "In3": 0.08, "In4": 0.04, "In5": 0.09}, "mean_basin_volumes_Å3": {"In": 25.9, "Sn": 29.1, "Sb": 32.4}}, "ground_state": {"method": "r²SCAN", "program": "our DFT code", "energy_above_hull_meV_per_atom": 101, "magnetic_order": "none"}, "notes_on_the_results": {"notes": ["The remaining notes are on the crystal's structure and ground state.", "The crystal's relaxation moved far from the starting structure."]}, "run_times": {"this_property": ["Our DFT code, r²SCAN single point with Bader charges (16 atoms, 512 k-points): 20 s on 16 vCPUs (AMD EPYC)."]}}